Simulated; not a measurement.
{"formula": "LuVO4", "space_group": "I4_1/amd", "property": "point defect", "of": {"defect": "O vacancy"}, "method": {"name": "HSE06 supercell at one k-point, with the atoms held where r²SCAN left them after a search in PBEsol, and corrected for its size, with a higher spin's energy counted from its closed shell's by a second code", "program": "VASP 6.6.1, with our DFT code for the band gap and the permittivities, our DFT code for the energy of a higher spin against its closed shell, and pydefect 0.10.1 for the correction", "known_error": "Seven anion vacancies' levels were 0.5 eV from measured ones on average. None of those checks against measurement had a state whose energy was counted from its closed shell's by a second code, as one is here."}, "notes": ["In such a compound of V, HSE06's gap may be too wide as well as too narrow, and the levels' depths err with it.", "The remaining notes are on the crystal's structure and ground state.", "In our tests on thirteen oxides of pentavalent V, the gap in r²SCAN was from 13% narrower than the measured one to 30% wider, and more often wider."], "caution": "Some of these results are doubtful; see the notes after them.", "structure": {"origin_choice": 2, "cell": {"a": 7.016, "c": 6.215}, "sites": [["Lu", "4a", 0, 0.75, 0.125], ["V", "4b", 0, 0.25, 0.375], ["O", "16h", 0, 0.0631, 0.1996]], "relaxed_in": "r²SCAN", "starting_structure": "a measured one from the Crystallography Open Database"}, "values": {"host_band_gap_eV": 4.48, "stable_charges": [2, 1, 0], "further_charges_may_be_stable": true, "transition_levels": [{"charges": "+2/+1", "above_valence_band_eV": 3.16, "below_conduction_band_eV": 1.32}, {"charges": "+1/0", "above_valence_band_eV": 3.56, "below_conduction_band_eV": 0.92}]}, "ground_state": {"method": "r²SCAN", "program": "our DFT code", "energy_above_hull_meV_per_atom": 0, "magnetic_order": "none"}, "notes_on_the_results": {"notes": ["Charges from +2 to 0 were calculated, in a supercell of 72 atoms whose images lie 9.9 Å apart. There, at one mean-value k-point, away from Γ, VASP relaxed about twelve defect structures with PBEsol, and then, with r²SCAN, the best at each charge that the defect held. A relaxation stops, often at its first step in the second functional, once it is predicted to gain under 4 meV more in the first or 8 meV in the second, and that gain is counted. One that runs out of steps may have up to 50 meV left. The size correction (after Kumagai and Oba) uses a static permittivity of 9.4 to 16.0 by axis.", "VASP then ran HSE06 on three of the defect's structures and on the perfect cell, with the atoms held. Those are the states that were stable in r²SCAN or might become so, and the hybrid hasn't tested any other charge. The valence-band top is the perfect cell's highest level, moved by r²SCAN's step from its k-point to the true top, and the gap of 4.5 eV is HSE06's by our DFT code.", "As the Fermi level rises through the gap, the defect's charge goes from +2 to +1, then 0. (+2/+1) lies 3.16 eV above the valence-band top and 1.32 eV below the conduction-band bottom. (+1/0) lies 3.56 eV above the valence-band top and 0.92 eV below the conduction-band bottom. No negative state was found to be stable in the gap.", "At a charge of +2, one V atom nearby moves 1.0 Å away from the site, and then has 4 O at 1.67 to 1.90 Å. At a charge of +1, with one unpaired electron and 84% of the atoms' spin on one V, its nearest V (at first 1.71 Å away) moves about 0.1 Å outwards. At a charge of 0, with two unpaired electrons and 84% of the atoms' spin on one V, its nearest V (at first 1.71 Å away) moves about 0.15 Å outwards.", "Where a closed shell's last filled and first empty orbitals lay close in energy and were at least partly localised, our DFT code relaxed it in r²SCAN both without spin and as a triplet. For the charge of 0, where they lay 0.65 eV apart, the triplet lies 0.13 eV higher than the closed shell. So the spin at 0 is unsure in r²SCAN. Our DFT code then ran HSE06 on both spins, each held at its own structure in r²SCAN. The higher spin's energy is VASP's for the closed shell plus our DFT code's difference, and its atoms' spins are our DFT code's, by Hirshfeld's partition. In HSE06 the triplet at 0 is 0.13 eV lower than the closed shell, and takes its place. That is too near for HSE06 to settle the spin. No state with opposed spins and no net moment was sought.", "At a charge of +2, HSE06 leaves a force of 0.9 eV/Å, net of any in the perfect cell, on an atom, so that state might gain up to some tenths of an eV by relaxing.", "No run was made at a negative charge, since the search stops where PBEsol shows no level of the defect's own for more electrons, so such a state isn't ruled out.", "Each charge's spin was chosen in PBEsol, unless a triplet was run as above, and at a k-point that splits degenerate levels, so a higher one may be the true one. Only the nearest neighbours are listed, so longer bonds may be left out.", "At +2 the search also started with the cation that has lost its O bonded to another anion nearby. Where that left a charge with several likely forms, r²SCAN relaxed each, and chose among them. A lower form that none of the starts leads to isn't ruled out."]}, "run_times": {"this_property": ["Our DFT code, r²SCAN single point (12 atoms, 4×4×4 k-mesh): 7 s on 4 vCPUs (AMD EPYC).", "Our DFT code, HSE06 single point (12 atoms, 32 k-points): 12 s on 16 vCPUs (AMD EPYC).", "Our DFT code, r²SCAN single point with band energies (12 atoms, 5×5×5 k-mesh, bands at 4 k-points): 6 s on 4 vCPUs (AMD EPYC).", "Our DFT code, r²SCAN DFPT Γ-point phonons, permittivity and Born charges with their ground state (12 atoms, 4×4×4 k-mesh, further k-points of its own for the field's response): 11 s on 16 vCPUs (AMD EPYC).", "pydefect, finite-size charge corrections, 16 runs: 2 to 5 s each on 4 vCPUs, summing to 48 s.", "Our DFT code, r²SCAN relaxation of a supercell's atoms, to compare its spins, 2 runs (71 atoms, 1 k-point): 93 s (2 steps) and 10 min (spin-polarised, 4 steps) on 4 vCPUs (Intel Xeon).", "Our DFT code, HSE06 single point of a supercell, to compare its spins, 2 runs (71 atoms, 1 k-point): 3.3 min and 8.0 min (spin-polarised) on 4 vCPUs (Intel Xeon).", "Its runs, timed or not, include those on the perfect crystal, and the semilocal search for the defect's structures."]}}